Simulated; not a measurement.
{"formula": "BiMgRuO6", "space_group": "P-31c", "property": "lattice thermal conductivity", "of": {"temperature_K": 600}, "method": {"name": "the phonons' Boltzmann equation with three-phonon, four-phonon and isotope scattering but none by spins, and wave-like tunnelling between branches, on forces from r²SCAN", "program": "The DFT code, phono3py 4.13 and FourPhonon 1.3, with our own scripts for the force constants", "known_error": "In our test of r²SCAN near 300 K on 7 crystals with such strongly damped phonons, it was typically a factor of 1.4 from the measured value, and mostly too low. None of those was a metal or a magnet, or held hydrogen."}, "notes": ["The crystal is taken as perfectly ordered, and any mixing of its elements on one kind of site, as in a solid solution, would usually lower the conductivity, and greatly if their masses differ widely.", "The conductivity is a mean over directions, for the perfect lattice as it is at 0 K, whether or not that survives to this temperature.", "The force constants were fitted to the forces in 40 randomly displaced supercells, with Born charges found by perturbation theory with PBEsol+U, on the crystal as relaxed in that, with a U of 3.5 eV on Ru.", "The strongest bonds set the cubic forces' share, which says little of a loosely held atom.", "The carriers' medians are weighted by the heat that each mode carries, and that of the free path needn't be the product of the other two. These medians follow whichever modes still carry the heat, so more scattering can raise them.", "Branches are counted from the lowest at each wavevector.", "The phonons' mesh has 405 wavevectors, and a listed mode's share of the heat is that of all its equivalent wavevectors together. The modes nearest Γ also stand for the longer waves that the mesh misses, so their shares, and those of the lowest frequencies, depend on the mesh.", "Tunnelling between branches is in the conductivity, and is left out of the shares of the heat and of the medians.", "The heat capacity and the diffusivity too are the vibrations' alone.", "Wavevectors q are in the reciprocal axes of the conventional cell.", "The vibrations are calculated without spin–orbit coupling, which can shift them with such heavy atoms.", "The remaining notes are on the crystal's structure and ground state.", "The magnetic orders were compared without spin–orbit coupling, which is strong on Ru, and can change which is lowest.", "r²SCAN can choose the wrong magnetic order, or give one to a crystal that really has none."], "caution": "Some of these results are doubtful; see the notes after them.", "structure": {"cell": {"a": 5.284, "c": 8.852}, "sites": [["Bi", "2c", "1/3", "2/3", 0.25], ["Mg", "2b", 0, 0, 0], ["Ru", "2d", "2/3", "1/3", 0.25], ["O", "12i", 0.0273, 0.3596, 0.629]], "relaxed_in": "r²SCAN", "starting_structure": "a calculated one from the Alexandria database"}, "values": {"conductivity_W_per_m_K": 2.3, "conductivity_by_axis_W_per_m_K": {"a": 2.7, "b": 2.7, "c": 1.4}, "isotopically_pure_conductivity_W_per_m_K": 2.3, "conductivity_in_100_nm_grains_W_per_m_K": 1.9, "conductivity_by_axis_within_one_100_nm_grain_W_per_m_K": {"a": 2.2, "b": 2.2, "c": 1.3}, "frequency_below_which_heat_is_carried_in_100_nm_grains_cm-1": {"50%": 81, "90%": 238}, "percent_of_heat_by_the_lowest_three_branches_in_100_nm_grains": 45, "lattice_thermal_diffusivity_mm2_per_s": 0.7, "isochoric_heat_capacity_MJ_per_m3_K": 3.24, "heat_carriers": {"median_free_path_nm": 12, "median_speed_km_per_s": 2.6, "median_lifetime_ps": 4.4, "percent_of_heat_capacity_that_carries_half_the_heat": 0.68}, "frequency_below_which_heat_is_carried_cm-1": {"50%": 66, "90%": 208}, "percent_of_heat_by_frequency_cm-1": {"0 to 50": 35, "50 to 100": 36, "100 to 150": 16, "150 to 200": 1, "200 to 250": 4, "250 to 300": 1, "300 to 350": 1, "over 350": 5}, "percent_of_heat_by_branch": {"1": 11, "2": 23, "3": 18, "4": 1, "5": 11, "6": 11, "7 to 54": 23}, "modes_that_carry_the_most_heat": [{"branch": 2, "at": "q = (1/9, 0, 0)", "equivalent_wavevectors": 6, "frequency_cm-1": 27, "speed_km_per_s": 3.2, "lifetime_ps": 40, "percent_of_heat": 11.9}, {"branch": 3, "at": "q = (1/9, 0, 0)", "equivalent_wavevectors": 6, "frequency_cm-1": 50, "speed_km_per_s": 6.0, "lifetime_ps": 6.8, "percent_of_heat": 6.7}, {"branch": 1, "at": "q = (1/9, 0, 1/5)", "equivalent_wavevectors": 12, "frequency_cm-1": 30, "speed_km_per_s": 2.5, "lifetime_ps": 16, "percent_of_heat": 5.0}, {"branch": 3, "at": "q = (1/9, 0, 1/5)", "equivalent_wavevectors": 12, "frequency_cm-1": 58, "speed_km_per_s": 5.0, "lifetime_ps": 3.4, "percent_of_heat": 4.1}, {"branch": 5, "at": "q = (1/9, 1/9, 0)", "equivalent_wavevectors": 6, "frequency_cm-1": 83, "speed_km_per_s": 4.9, "lifetime_ps": 5.2, "percent_of_heat": 2.7}, {"branch": 6, "at": "q = (1/9, 1/9, 1/5)", "equivalent_wavevectors": 6, "frequency_cm-1": 89, "speed_km_per_s": 4.6, "lifetime_ps": 6.3, "percent_of_heat": 2.6}, {"branch": 5, "at": "q = (2/9, 0, 0)", "equivalent_wavevectors": 6, "frequency_cm-1": 95, "speed_km_per_s": 5.0, "lifetime_ps": 5.1, "percent_of_heat": 2.5}, {"branch": 3, "at": "q = (0, 0, 1/5)", "equivalent_wavevectors": 2, "frequency_cm-1": 32, "speed_km_per_s": 4.0, "lifetime_ps": 16, "percent_of_heat": 2.4}], "heat_capacity_weighted_anharmonic_linewidth_percent_of_frequency": 5.5, "cubic_forces_at_classical_thermal_displacements_percent_of_harmonic": 20, "four_phonon_percent_of_heat_carrying_phonons_scattering": 11, "tunnelling_percent_of_conductivity": 18}, "ground_state": {"method": "r²SCAN", "program": "dft", "energy_above_hull_meV_per_atom": 80, "magnetic_order": "antiferromagnetic", "kind_of_order_is_decided_in_this_method": false}, "notes_on_the_results": {"notes": ["The forces are those of the antiferromagnetic state that was calculated, at 0 K. Its spins then have less symmetry than the crystal, so the fit averages the force constants over their domains, and misses the harmonic forces by 2.2%. Heat that the spins carry is left out, and so is their scattering of phonons. That scattering would lower the lattice's part, above all where the spins are disordered. In our test at 300 K, MnF₂, MnO and MnTe, and NiO and Fe₂O₃ with a U, came out at 0.7 to 1.4 times their measured conductivities, but Cr₂O₃ at 3.4 times.", "The conductivity would be 11% higher without four-phonon scattering, and unchanged in the relaxation-time approximation.", "Our own correction for the longest sound waves, which phono3py's mesh samples poorly, gives 12% of the conductivity.", "The grains' walls are taken to scatter every phonon. The conductivity in grains includes 0.42 W/(m K) of tunnelling, which was calculated again with the walls' scattering added to the modes' widths. The values by axis within one grain include tunnelling.", "Tunnelling isn't calculated again for the mean values without four-phonon scattering and with one isotope of each element, but is held at 0.42 W/(m K).", "By the fitted force constants, the lowest optical mode at Γ is 59 cm⁻¹, moving the atoms mostly along c, with 91% of its kinetic energy on Bi; and the lowest mode of the waves that double the cell, at A, is 51 cm⁻¹, moving the atoms mostly perpendicular to c, with 54% of its kinetic energy on Bi, 23% on Ru and 19% on O. A mode can be low because its atoms are heavy, so these shares needn't show which atom is held most loosely.", "At 600 K its phonons are strongly damped. Heat then also shifts their frequencies, which is left out, and can change the value by a third or more.", "A separate calculation of its harmonic spectrum, by frozen waves, found no imaginary mode at its own wavevectors.", "The remaining notes are on the crystal's structure and ground state.", "The magnetic order is undecided, since the states that were compared may fill their orbitals differently.", "The ground state's band edges weren't searched for again with spin–orbit coupling, so its gap with that may be too wide.", "Without a U, the gap in r²SCAN of a compound with moments on an open d shell can be several times too narrow."]}, "run_times": {"this_property": ["Drawing of randomly displaced supercells: 4 s on 4 vCPUs (Intel Xeon).", "r²SCAN single point, 44 runs (spin-polarised): from 39 s (108 atoms, 6 k-points) to 5.9 min (180 atoms, 9 k-points) on 16 vCPUs, summing to 86 min.", "PBEsol+U single point (36 atoms, 24 k-points, spin-polarised): 53 s on 4 vCPUs (Intel Xeon).", "PBEsol+U single point, 2 runs (36 atoms, spin-polarised): 26 s (90 k-points) and 30 s (96 k-points) on 16 vCPUs (Intel Xeon).", "PBEsol+U relaxation (36 atoms, 54 k-points, spin-polarised, 6 steps): 34 s on 16 vCPUs (Intel Xeon).", "PBEsol+U single point with band energies, 2 runs (36 atoms, 90 k-points, spin-polarised): 25 s (bands at 21 k-points) and 81 s (bands at 104 k-points) on 16 vCPUs (Intel Xeon).", "PBEsol+U DFPT permittivity and Born charges with their ground state (36 atoms, 90 k-points, further k-points of its own for the field's response, spin-polarised): 7.0 min on 16 vCPUs (Intel Xeon).", "phono3py and FourPhonon, phonon Boltzmann transport with three-phonon scattering and randomly sampled four-phonon processes, after a fit of force constants to given forces (18 atoms, 405 three-phonon q-points): 4.4 min on 16 vCPUs (AMD EPYC).", "Together these used 27 vCPU-hours."]}}